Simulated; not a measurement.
{"formula": "K2Cu(CO3)2", "space_group": "Fdd2", "property": "electric field gradients and quadrupole couplings", "method": {"name": "r²SCAN+U (U = 3 eV on Cu)", "program": "dft", "known_error": "In our tests on 74 crystals, none a known magnet or with a U, 83 quadrupole couplings lay typically 10% from the measured ones, but small ones can be far off, and in four salts with nearly degenerate d orbitals Fe's Mössbauer splittings were mostly 1.6 to 3 times too large."}, "notes": ["The gradients are for atoms at rest. Vzz is the tensor's principal value of largest size. A coupling is the size of eQVzz/h, for the isotope's tabulated quadrupole moment Q (Stone, IAEA, INDC(NDS)-0833, 2021). A site's number counts its element's sites in the structure's order.", "The gradients are those of the magnetic state, whose order, uneven filling of the orbitals or slight distortion can give a site a gradient or an asymmetry that the structure's symmetry forbids. Where it makes a site's atoms differ, the largest is given. An NQR line leaves out the hyperfine field of that order, which would split it.", "The remaining notes are on the crystal's structure and ground state.", "In our tests on ten oxides and oxychlorides of divalent Cu, the gap in r²SCAN with a U missed measured ones by 0.4 eV on average, and was from 1.0 too narrow to 0.4 too wide.", "r²SCAN+U can choose the wrong magnetic order, or give one to a crystal that really has none."], "caution": "Some of these results are doubtful; see the notes after them.", "values": {"sites": {"K": {"Vzz_1e21_V_per_m2": 1.55, "asymmetry": 0.62, "isotope": "39K", "quadrupole_coupling_size_MHz": 2.27, "highest_NQR_line_MHz": 1.2}, "Cu": {"Vzz_1e21_V_per_m2": -9.33, "asymmetry": 0.32, "Vzz_axis": "along c", "isotope": "63Cu", "quadrupole_coupling_size_MHz": 49.6, "highest_NQR_line_MHz": 25.2}, "C": {"Vzz_1e21_V_per_m2": 2.98, "asymmetry": 0.34}, "O1": {"Vzz_1e21_V_per_m2": -12.6, "asymmetry": 0.72, "isotope": "17O", "quadrupole_coupling_size_MHz": 7.83, "highest_NQR_line_MHz": 2.17}, "O2": {"Vzz_1e21_V_per_m2": 11.8, "asymmetry": 0.51, "isotope": "17O", "quadrupole_coupling_size_MHz": 7.29, "highest_NQR_line_MHz": 2.09}, "O3": {"Vzz_1e21_V_per_m2": 13.2, "asymmetry": 0.93, "isotope": "17O", "quadrupole_coupling_size_MHz": 8.17, "highest_NQR_line_MHz": 2.19}}}, "structure": {"cell": {"a": 11.38, "b": 17.725, "c": 6.112}, "sites": [["K", "16b", 0.0794, 0.2002, 0], ["Cu", "8a", 0, 0, 0.3085], ["C", "16b", 0.0813, 0.1268, 0.5099], ["O", "16b", 0.0607, 0.0888, 0.6793], ["O", "16b", 0.0818, 0.0958, 0.3166], ["O", "16b", 0.0997, 0.1996, 0.5169]], "relaxed_in": "r²SCAN+U (U = 3 eV on Cu)", "starting_structure": "a measured one from the Crystallography Open Database"}, "ground_state": {"method": "r²SCAN+U", "program": "dft", "energy_above_hull_meV_per_atom": 0, "magnetic_order": "ferromagnetic"}, "notes_on_the_results": {"notes": ["By Löwdin's projections, Cu's d orbitals hold 9.28 electrons, and dxy + dx²−y² − (dxz + dyz)/2 − dz² is −0.63, with z along the axis of Vzz. These counts move charge from anions to cations, so they compare only between sites with like neighbours, and to about 0.03 electron. A positive imbalance makes Vzz more positive, but uneven p orbitals, which aren't counted, often outweigh it.", "Where the asymmetry is near 1, Vzz's sign and axis say little.", "The remaining notes are on the crystal's structure and ground state.", "The electrons with a U may settle in several states, and this is the lowest that a search found in this cell."]}, "run_times": {"this_property": ["r²SCAN+U single point with electric field gradients (22 atoms, 192 k-points, spin-polarised): 52 s on 16 vCPUs (AMD EPYC).", "r²SCAN+U single point (22 atoms, 192 k-points, spin-polarised): 69 s on 16 vCPUs (AMD EPYC).", "Together these used 32 vCPU-minutes."]}}